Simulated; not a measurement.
{"formula": "YTi2Ge2", "space_group": "I4/mmm", "property": "plasma frequency and Fermi velocity", "method": {"name": "r²SCAN", "program": "The DFT code and BoltzTraP2 26.3.1", "known_error": "In our tests on 28 metals, its plasma frequencies missed the measured ones by 13% in the median and were mostly too high, most of all in the magnets Fe and FeSn, at 1.7 and 2.6 times the measured."}, "notes": ["BoltzTraP2 interpolated the bands from 270 irreducible k-points. The sums over the Fermi surface are at 300 K, without spin–orbit coupling. The plasma frequency is Drude's, unscreened. All electrons are taken to have one mean free path λ, which isn't calculated. Correlations that make electrons heavier are left out.", "These are the figures of the magnetic order that is given, and can change much with that order.", "The remaining notes are on the crystal's structure and ground state.", "r²SCAN can give a metal moments that are too large, or that the real one lacks, and can choose the wrong order."], "values": {"plasma_frequency_eV": 3.08, "rms_fermi_velocity_1e5_m_per_s": 4.66, "resistivity_times_mean_free_path_1e-16_ohm_m2": 24.5, "lowest_plasma_frequency_eV": 2.54, "highest_plasma_frequency_eV": 3.32, "resistivity_times_mean_free_path_along_best_axis_1e-16_ohm_m2": 21.3, "resistivity_times_mean_free_path_along_worst_axis_1e-16_ohm_m2": 35.4}, "structure": {"cell": {"a": 4.058, "c": 11.721}, "sites": [["Y", "2a", 0, 0, 0], ["Ti", "4d", 0, 0.5, 0.25], ["Ge", "4e", 0, 0, 0.3932]], "relaxed_in": "r²SCAN", "starting_structure": "a calculated one from the Open Quantum Materials Database"}, "ground_state": {"method": "r²SCAN", "program": "dft", "energy_above_hull_meV_per_atom": 70, "magnetic_order": "antiferromagnetic"}, "notes_on_the_results": {"notes": ["The plasma frequency is 3.32 eV in the ab plane and 2.54 along c, with a root mean square of 3.08. On their own k-mesh, these sums have 0.32 states per eV and atom at the Fermi level.", "The resistivity times λ is 21.3 × 10⁻¹⁶ Ω m² in the ab plane and 35.4 along c, with a harmonic mean of 24.5."]}, "run_times": {"this_property": ["r²SCAN single point with band energies, 5 runs (10 atoms, 576 k-points, spin-polarised): from 19 s (bands at 50 k-points) to 60 s (bands at 270 k-points) on 16 vCPUs, summing to 3.0 min.", "BoltzTraP2, band interpolation and Boltzmann transport, 3 runs (10 atoms, 12 bands): from 4 s (50 irreducible k-points) to 5 s (270 irreducible k-points) on 4 vCPUs, summing to 13 s.", "Together these used 48 vCPU-minutes."]}}